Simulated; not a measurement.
{"material": "amorphous SiO₂/largely crystalline HfO₂ with an oxide layer of 75% Pb and 25% Ce", "family": "dipole layers between amorphous silica and largely crystalline hafnia", "design": {"dopant": "Pb", "codopant": "Ce", "share": 25}, "added_cations_1e14_per_cm2": {"Ce": 1.81, "Pb": 5.44}, "method": "Learned potentials made this structure. NEP89 quenched the two films, and PET-MAD relaxed them, and then, with every mass set to 25 u, melted the middle of the stack at 5000 K, held it at 3200 K for 4.5 ps, cooled it to 1400 K in 9 ps and then to 100 K, and relaxed it. r²SCAN at 500 eV (PAW, Γ point, dipole correction) then relaxed it for up to 12 steps, towards 0.12 eV/Å. Atoms tagged 0 stayed where the potentials put them, and those tagged 2 moved as one body. The undoped stacks' and crystalline oxides' values were calculated beforehand in the DFT code, with the same PAW files. A threshold shift is the vacuum step of a blank, which is the same stack with a layer of HfO₂, less this stack's.", "check_against_measurements": "This method missed its check: for six elements, differences between mean shifts were 0.32 V off, where 0.25 was allowed and predicting no change gives 0.44. That supports a large change's direction, and not its size. The other quantities are unchecked. No measured shift was compared for Ce. No measured shift was compared for Pb.", "limits": "There is no silicon channel, gate metal or fixed charge, and the layer was put at the interface by hand. The potentials have no explicit long-range electrostatics. PET-MAD's energies favour large dipoles more than r²SCAN's do, so it probably exaggerates differences between layers. The slab's free faces can set its gap. The melt's height is fixed by an assumed volume for each oxide, which the added thickness mostly repeats.", "note": "This is one small glass. Its step scatters from glass to glass by 0.6 to 1.2 V, depending on the layer, so only the mean of many is a prediction. A state's shares are as the DFT code divides it among the atoms, and another division would give other shares.", "zero_of_the_shifts": "The blank only adds HfO₂ to HfO₂, which should shift nothing, yet its vacuum step lies 0.26 ± 0.05 V from that of the stack with no layer, for an unknown cause. So the zero of these shifts is unsure by about that much, and those from the blank were mostly more negative than the measured ones.", "threshold_shift_of_all_cells_V": {"mean": -0.707, "standard_error": 0.065, "cells": 122, "mean_from_the_stack_with_no_layer": -0.448}, "r2SCAN": {"vacuum_step_hafnia_less_silica_eV": -0.762, "slab_gap_eV": 1.445, "highest_filled_state_shares": {"O": 0.81, "Si": 0.01, "Hf": 0.02, "Pb": 0.15, "Ce": 0.01}, "lowest_empty_state_shares": {"O": 0.03, "Si": 0.0, "Hf": 0.0, "Pb": 0.0, "Ce": 0.97}, "threshold_shift_V": -0.739, "largest_force_left_eV_per_angstrom": 0.084, "dopants": {"Ce": {"effective_coordination_number": 5.07, "oxygen_bond_angstrom": 2.25, "share_of_its_oxygens_on_Si": 0.55, "share_of_its_oxygens_on_Hf": 0.45}, "Pb": {"effective_coordination_number": 3.21, "oxygen_bond_angstrom": 2.322, "share_of_its_oxygens_on_Si": 0.31, "share_of_its_oxygens_on_Hf": 0.69}}, "Si_O_Si_bridges": 43, "oxygens_on_one_Si": 10, "O_O_bonds": 0}, "structure_from_the_learned_potentials": {"cell_angstrom": [10.5, 10.5, 30.0], "elements": "O Si O O O O Si O O O Si O O O Si O O Si O Si O Si O O O Si O Si Si O Si Si O O O O Si O O O O O Si O O O O O Si Si Si Si O O O O O O O O Si O O Si Si Si O O Si O Si O O Hf O Hf Hf Hf Hf O Hf O Hf Hf O O Hf O Hf O Hf O Hf O O Hf O O O Hf O Hf O O O O O O O O O O Hf O O O O O O O O O O O Hf Hf Hf O Hf O O Hf O O O O Hf O Hf O Hf O O O Pb Ce Pb O O O O O Pb O Pb O Pb O O O Ce Pb", "tags": "010100001001101001000101011101000010001111011110110101011011111010010011112211221221121212112222111112212221122121222111122212211112121112222121111111111111111111", "positions_angstrom": [[2.121, 7.28, 5.443], [6.442, 8.443, 10.184], [10.264, 1.556, 8.178], [8.916, 1.814, 15.216], [2.691, 8.242, 7.932], [8.355, 8.876, 6.998], [4.831, 10.38, 6.327], [0.05, 10.174, 6.217], [9.468, 5.228, 14.563], [6.27, 8.581, 8.565], [0.687, 0.964, 6.954], [3.446, 0.592, 10.102], [1.442, 2.404, 10.084], [10.127, 7.461, 5.814], [1.305, 7.707, 11.683], [0.096, 8.623, 8.23], [5.405, 4.219, 6.593], [5.195, 5.621, 10.405], [1.073, 3.748, 7.783], [0.381, 2.865, 8.937], [3.674, 9.359, 5.748], [9.155, 3.588, 11.319], [3.021, 3.514, 5.92], [7.953, 8.405, 10.772], [0.8, 4.905, 5.459], [2.625, 10.345, 13.032], [2.559, 10.184, 14.614], [5.948, 1.763, 17.864], [0.868, 6.426, 6.027], [6.018, 4.452, 11.158], [1.425, 3.586, 6.208], [3.498, 0.993, 8.549], [4.831, 1.484, 5.853], [4.603, 10.494, 7.919], [5.475, 1.867, 10.943], [6.742, 6.724, 6.836], [9.913, 8.779, 6.768], [4.023, 2.496, 8.151], [5.998, 2.763, 13.337], [2.32, 3.631, 12.244], [8.564, 9.863, 12.962], [8.762, 4.97, 12.056], [6.857, 8.356, 7.08], [3.646, 5.451, 10.841], [1.747, 6.303, 12.396], [9.727, 3.686, 9.785], [5.714, 7.109, 10.783], [1.055, 6.288, 7.645], [2.899, 5.149, 12.245], [8.283, 5.641, 13.501], [1.317, 7.613, 8.535], [8.719, 8.457, 12.233], [0.813, 2.128, 5.804], [10.288, 8.102, 11.959], [2.126, 0.716, 7.697], [4.15, 0.208, 12.589], [1.676, 1.043, 12.433], [6.137, 9.443, 6.084], [7.869, 2.628, 11.424], [1.512, 7.436, 10.106], [4.729, 0.459, 11.101], [10.363, 2.86, 12.164], [3.892, 5.255, 13.503], [5.452, 5.758, 7.206], [6.311, 2.974, 11.77], [3.242, 7.932, 6.415], [4.287, 6.706, 6.599], [5.705, 9.736, 10.793], [4.372, 2.923, 6.608], [5.309, 5.519, 8.813], [1.381, 2.439, 11.704], [8.205, 7.248, 13.218], [5.912, 3.034, 18.852], [9.47, 1.146, 17.034], [2.557, 3.441, 22.536], [4.307, 4.855, 23.022], [2.423, 1.238, 20.409], [9.493, 1.451, 20.688], [4.307, 10.103, 23.035], [6.061, 5.967, 22.741], [5.852, 6.801, 20.719], [9.556, 3.438, 22.54], [0.807, 4.853, 23.022], [2.594, 6.526, 20.521], [2.608, 2.618, 18.849], [2.556, 0.715, 22.739], [9.69, 6.446, 20.517], [4.306, 8.729, 24.507], [2.67, 7.042, 17.24], [7.803, 3.48, 24.494], [4.242, 9.366, 19.219], [0.817, 7.637, 20.689], [9.558, 2.187, 24.124], [2.556, 8.689, 22.552], [4.303, 3.483, 24.493], [0.808, 10.101, 23.035], [8.605, 2.911, 19.807], [2.218, 5.544, 18.656], [9.213, 8.131, 19.381], [0.938, 3.876, 19.042], [8.736, 9.714, 16.952], [7.809, 4.853, 23.025], [0.806, 6.287, 24.553], [9.711, 5.294, 18.895], [4.307, 1.044, 24.552], [6.054, 3.443, 22.538], [6.054, 8.691, 22.552], [4.081, 0.112, 20.836], [7.633, 4.684, 17.118], [0.808, 1.043, 24.554], [0.81, 3.482, 24.492], [2.584, 8.052, 19.108], [2.557, 7.434, 24.131], [4.333, 5.412, 20.956], [7.812, 6.287, 24.555], [9.557, 0.71, 22.744], [6.059, 0.716, 22.741], [6.064, 5.99, 18.937], [2.15, 7.205, 15.332], [0.748, 2.482, 20.509], [0.866, 5.143, 20.892], [9.558, 5.965, 22.737], [9.555, 8.687, 22.55], [4.307, 6.288, 24.551], [7.392, 4.327, 19.026], [7.806, 10.101, 23.037], [6.057, 2.191, 24.122], [0.784, 0.556, 16.442], [0.72, 9.077, 19.227], [7.773, 5.641, 20.869], [4.242, 8.325, 17.303], [2.558, 2.192, 24.121], [0.105, 3.008, 17.414], [2.556, 5.968, 22.737], [0.857, 10.436, 20.946], [6.252, 8.671, 19.296], [7.96, 9.697, 18.923], [7.807, 1.042, 24.557], [9.558, 7.434, 24.131], [0.807, 8.729, 24.507], [6.059, 7.436, 24.133], [4.232, 7.882, 20.714], [7.802, 8.727, 24.508], [0.872, 8.155, 17.391], [0.505, 9.026, 15.289], [5.221, 4.036, 15.086], [4.056, 7.416, 14.305], [9.861, 0.345, 18.984], [2.244, 8.906, 12.29], [2.325, 10.485, 18.808], [4.454, 5.893, 16.215], [8.011, 10.487, 20.818], [0.165, 3.278, 14.817], [3.073, 2.992, 15.626], [7.282, 0.557, 14.326], [5.598, 2.251, 16.338], [9.244, 6.152, 16.72], [6.858, 5.246, 14.164], [4.829, 0.598, 18.128], [7.421, 1.071, 17.981], [2.814, 1.437, 16.825], [6.149, 7.136, 17.042]]}, "structure_after_r2SCAN": {"cell_angstrom": [10.5, 10.5, 30.0], "elements": "O Si O O O O Si O O O Si O O O Si O O Si O Si O Si O O O Si O Si Si O Si Si O O O O Si O O O O O Si O O O O O Si Si Si Si O O O O O O O O Si O O Si Si Si O O Si O Si O O Hf O Hf Hf Hf Hf O Hf O Hf Hf O O Hf O Hf O Hf O Hf O O Hf O O O Hf O Hf O O O O O O O O O O Hf O O O O O O O O O O O Hf Hf Hf O Hf O O Hf O O O O Hf O Hf O Hf O O O Pb Ce Pb O O O O O Pb O Pb O Pb O O O Ce Pb", "tags": "010100001001101001000101011101000010001111011110110101011011111010010011112211221221121212112222111112212221122121222111122212211112121112222121111111111111111111", "positions_angstrom": [[2.121, 7.28, 5.443], [6.435, 8.471, 10.18], [10.264, 1.556, 8.178], [9.056, 2.064, 15.118], [2.691, 8.242, 7.932], [8.355, 8.876, 6.998], [4.831, 10.38, 6.327], [0.05, 10.174, 6.217], [9.507, 5.35, 14.43], [6.27, 8.581, 8.565], [0.687, 0.964, 6.954], [3.429, 0.592, 10.097], [1.443, 2.416, 10.078], [10.127, 7.461, 5.814], [1.291, 7.826, 11.682], [0.096, 8.623, 8.23], [5.405, 4.219, 6.593], [5.156, 5.666, 10.393], [1.073, 3.748, 7.783], [0.381, 2.865, 8.937], [3.674, 9.359, 5.748], [9.138, 3.644, 11.257], [3.021, 3.514, 5.92], [7.95, 8.48, 10.742], [0.8, 4.905, 5.459], [2.658, 10.456, 13.035], [2.658, 10.358, 14.624], [6.134, 2.027, 17.739], [0.868, 6.426, 6.027], [5.948, 4.49, 11.157], [1.425, 3.586, 6.208], [3.498, 0.993, 8.549], [4.831, 1.484, 5.853], [4.603, 10.494, 7.919], [5.471, 1.901, 10.865], [6.742, 6.724, 6.836], [9.913, 8.779, 6.768], [4.023, 2.496, 8.151], [5.997, 2.789, 13.276], [2.273, 3.741, 12.199], [8.517, 9.97, 12.941], [8.763, 5.056, 11.942], [6.857, 8.356, 7.08], [3.587, 5.541, 10.772], [1.696, 6.4, 12.376], [9.723, 3.715, 9.732], [5.708, 7.138, 10.782], [1.055, 6.288, 7.645], [2.85, 5.258, 12.186], [8.313, 5.738, 13.388], [1.317, 7.613, 8.535], [8.71, 8.581, 12.2], [0.813, 2.128, 5.804], [10.286, 8.26, 11.927], [2.126, 0.716, 7.697], [4.175, 0.292, 12.569], [1.691, 1.147, 12.458], [6.137, 9.443, 6.084], [7.849, 2.696, 11.35], [1.518, 7.525, 10.113], [4.732, 0.498, 11.072], [10.333, 2.914, 12.116], [3.89, 5.388, 13.401], [5.452, 5.758, 7.206], [6.292, 3.005, 11.711], [3.242, 7.932, 6.415], [4.287, 6.706, 6.599], [5.679, 9.756, 10.776], [4.372, 2.923, 6.608], [5.309, 5.519, 8.813], [1.36, 2.512, 11.689], [8.218, 7.346, 13.155], [6.139, 3.306, 18.715], [9.619, 1.563, 16.968], [2.804, 3.76, 22.352], [4.554, 5.174, 22.838], [2.672, 1.532, 20.205], [9.758, 1.724, 20.512], [4.554, 10.421, 22.851], [6.308, 6.286, 22.557], [6.101, 7.082, 20.527], [9.803, 3.756, 22.356], [1.054, 5.172, 22.838], [2.843, 6.792, 20.353], [2.79, 2.853, 18.588], [2.804, 1.034, 22.555], [9.934, 6.735, 20.351], [4.553, 9.047, 24.323], [2.885, 7.314, 17.074], [8.05, 3.799, 24.31], [4.478, 9.61, 19.062], [1.058, 7.918, 20.544], [9.805, 2.505, 23.94], [2.803, 9.008, 22.368], [4.551, 3.802, 24.308], [1.055, 10.42, 22.851], [8.912, 3.146, 19.504], [2.439, 5.806, 18.475], [9.442, 8.404, 19.22], [1.15, 4.172, 18.858], [8.937, 10.038, 16.766], [8.056, 5.172, 22.841], [1.054, 6.606, 24.368], [9.957, 5.596, 18.726], [4.555, 1.363, 24.368], [6.301, 3.762, 22.354], [6.302, 9.009, 22.368], [4.314, 0.397, 20.649], [7.883, 4.933, 16.978], [1.055, 1.362, 24.37], [1.057, 3.8, 24.308], [2.82, 8.313, 18.962], [2.804, 7.753, 23.947], [4.576, 5.689, 20.761], [8.06, 6.606, 24.371], [9.804, 1.029, 22.56], [6.306, 1.034, 22.557], [6.317, 6.269, 18.746], [2.246, 7.378, 15.212], [1.003, 2.779, 20.331], [1.109, 5.427, 20.709], [9.806, 6.284, 22.553], [9.802, 9.005, 22.366], [4.554, 6.607, 24.367], [7.631, 4.597, 18.867], [8.053, 10.419, 22.853], [6.305, 2.51, 23.938], [0.912, 0.888, 16.345], [0.954, 9.352, 19.1], [8.017, 5.893, 20.687], [4.45, 8.619, 17.121], [2.805, 2.51, 23.937], [0.258, 3.377, 17.214], [2.803, 6.286, 22.552], [1.099, 10.753, 20.765], [6.489, 8.928, 19.126], [8.191, 9.953, 18.76], [8.055, 1.361, 24.373], [9.806, 7.752, 23.947], [1.054, 9.047, 24.323], [6.306, 7.755, 23.949], [4.479, 8.155, 20.563], [8.05, 9.046, 24.324], [1.099, 8.484, 17.263], [0.488, 9.324, 15.273], [5.237, 4.174, 14.92], [4.113, 7.568, 14.123], [10.088, 0.598, 18.819], [2.246, 9.009, 12.315], [2.551, 10.735, 18.634], [4.571, 6.137, 16.081], [8.256, 10.784, 20.642], [0.323, 3.5, 14.688], [3.249, 3.133, 15.418], [7.397, 0.696, 14.428], [5.809, 2.489, 16.207], [9.464, 6.384, 16.534], [6.879, 5.335, 14.018], [5.01, 0.874, 17.995], [7.599, 1.318, 17.848], [2.986, 1.552, 16.648], [6.328, 7.341, 16.798]]}, "run_times": ["melt and quench of 2 cells with the learned potential PET-MAD, 64 runs (162 atoms): 2,190 to 7,304 s each on 4 vCPUs (AMD EPYC, Intel Xeon).", "r²SCAN relaxation, 128 runs (162 atoms): 320 to 14,587 s each on 16 vCPUs (AMD EPYC, Intel Xeon).", "HSE06 single point, 3 runs (162 atoms): 591 to 923 s each on 16 vCPUs (AMD EPYC)."]}